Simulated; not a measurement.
{"formula": "MgSc2TaN4", "space_group": "P2/m", "property": "optical response and colour of a metal", "method": {"name": "r²SCAN", "program": "dft", "known_error": "In our tests on 21 metals, its reflectance near 633 nm missed the measured one by 4 percentage points in the median, but by 19 to 28 in copper, TiN and AuAl₂, and in an earlier test by 38 in VN."}, "notes": ["The spectrum is that of independent particles, without local fields or spin–orbit coupling. The free electrons' damping isn't calculated, but taken as 0.1 eV. The transitions between bands are smeared by 0.1 eV, and their lifetimes, which would smooth peaks and dips, are left out.", "A reflectance is a flat surface's at normal incidence, and the colour is that of its mirror reflection in daylight. They and ε are means over polarisations. The film is free-standing and has that mean ε, and the sunlight is AM1.5G. The sphere is far smaller than the wavelength, and a value for a range is a mean over photon energy. The dip is the lowest clear local minimum from 390 to 750 nm, and its place is only rough.", "The lowest plasmon is taken as the first energy at which ε₁ rises through zero with an ε₂ under 2, or under 5 if that zero is sharp. The strongest peak of energy loss can lie far higher."], "structure": {"cell": {"a": 5.398, "b": 3.126, "c": 5.407, "beta": 109.04}, "sites": [["Mg", "1a", 0, 0, 0], ["Sc", "1e", 0.5, 0.5, 0], ["Sc", "1g", 0.5, 0, 0.5], ["Ta", "1f", 0, 0.5, 0.5], ["N", "2m", 0.2417, 0, 0.742], ["N", "2n", 0.242, 0.5, 0.2608]], "relaxed_in": "r²SCAN", "starting_structure": "a calculated one from the Alexandria database"}, "values": {"unscreened_plasma_energy_of_free_electrons_eV": 4.72, "least_unscreened_plasma_energy_over_polarisations_eV": 4.28, "polarisation_of_plasmon_and_onset": "in the direction in which the crystal conducts best", "lowest_plasmon_eV": 1.92, "interband_onset_eV": null, "width_of_clear_window_above_plasmon_eV": 0.75, "reflectance_percent": {"450 nm": 25, "550 nm": 12, "633 nm": 12, "650 nm": 20}, "permittivity_at_633_nm": {"ε1": 2.1, "ε2": 0.98}, "dip_in_reflectance": {"wavelength_nm": 600, "reflectance_percent": 9}, "interband_ε2": {"0.5 eV": 2.1, "0.75 eV": 0.53, "1 eV": 0.45, "1.25 eV": 2.7, "1.5 eV": 1.8, "2 eV": 0.64, "3 eV": 5.7, "5 eV": 4.5}, "colour_CIELAB": {"L*": 43, "a*": 6, "b*": -23, "C*": 24}, "sunlight_absorbed_by_an_opaque_piece_percent": 55, "daylight_through_a_10_nm_film_percent": 89, "width_of_hyperbolic_range_eV": 0.37, "absorption_of_a_small_sphere_in_water_um2_per_um3": {"400 to 700 nm": 6.6, "700 to 1350 nm": 27}, "mean_interband_ε2_from_800_to_2500_nm": 1.4}, "ground_state": {"method": "r²SCAN", "program": "dft", "energy_above_hull_meV_per_atom": 27, "magnetic_order": "none"}, "notes_on_the_results": {"notes": ["The free electrons' plasma energy is 4.72 eV (5.3 along b, 4.5 perpendicular to the bc plane and 4.3 along c). The plasmon is given for light polarised in the direction in which the crystal conducts best. With the transitions between bands, the lowest plasmon lies at 1.92 eV, where that polarisation's ε₁ rises through zero and ε₂, with the free electrons' part, is 0.50.", "Up to 8 eV, the mean ε₂ of the transitions between bands has local peaks of 2.9 at 1.3 eV and 6.3 at 4.2 eV. For light polarised in the direction in which the crystal conducts best, the ε₂ of the transitions between bands is already over 1 at 0.3 eV, the lowest energy that is looked at, so no onset is given. But it falls under 1 higher up. Counting only energies below 5 eV, it stays there longest from 0.58 eV, and that stretch ends at 2.67 eV. It stays under 1 from the plasmon up to 2.67 eV, which is a clear window of 0.75 eV.", "At 633 nm, depending on the polarisation, the reflectance runs from 8 to 15%, a contrast of 8 points by the unrounded values.", "Between 0.5 and 5 eV, a small sphere of it in water absorbs with its most prominent peak at 1.63 eV, where its cross-section for each volume is 86 μm² per μm³ and ε is −3.4 + 0.79i for the polarisation that absorbs most. The sphere's plasmon needs ε₁ near −3.5 and a small ε₂.", "From 1.49 eV to 1.86 eV the crystal is hyperbolic: ε₁ is negative for one polarisation and positive for another, and in both larger in size than ε₂. The loss matters least at 1.63 eV, where ε is −3.4 + 0.79i along b and 2.3 + 0.54i at 35° from c. Its lower end is set by the positive ε₁, and just beyond it ε is 0.55 + 0.68i at 35° from c. Its upper end is set by the negative ε₁, and just beyond it ε is −0.52 + 0.54i along b."]}, "run_times": {"this_property": ["r²SCAN single point with independent-particle optics (8 atoms, 686 k-points, 79 bands, k·p interpolation between the k-points): 70 s on 4 vCPUs (AMD EPYC)."]}}